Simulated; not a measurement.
{"formula": "SiP2O7", "space_group": "P6_3/m", "property": "point defect", "of": {"defect": "Ti on Si's site"}, "method": {"name": "r²SCAN supercell at one k-point, searched from several starting structures in PBEsol, corrected for its size, and set against HSE06's band edges", "program": "VASP 6.6.1, with our DFT code for the band edges and the permittivity, and pydefect 0.10.1 for the correction", "known_error": "Twenty-nine levels of Ti to Cu, nearly all in tetrahedral semiconductors, were 0.2 eV from measured ones on average, but both in gaps of over 3.5 eV were 0.8 too high; formation energies were 0.5 eV off for Schottky and Frenkel pairs, nearly all in halides, and a like calculation of neutral oxygen vacancies was 0.8 eV off."}, "notes": ["Charges from +2 to −2 were calculated, in a supercell of 80 atoms whose images lie 9.4 Å apart. There, at one mean-value k-point, away from Γ, VASP relaxed 17 defect structures with PBEsol, and then, with r²SCAN, the best at each charge that the defect held. A relaxation stops, often at its first step in the second functional, once it is predicted to gain under 4 meV more in the first or 8 meV in the second, and that gain is counted. One that runs out of steps may have up to 50 meV left. The size correction (after Kumagai and Oba) uses a static permittivity of 5.6 to 6.1 by axis.", "Each charge's spin was chosen at a k-point that splits degenerate levels, and in PBEsol unless another came close there, so a higher one may be the true one. An electron that might trap itself beside it wasn't sought. Only the nearest neighbours are listed, so longer bonds may be left out.", "The remaining notes are on the crystal's structure and ground state.", "A real form can lie above another if it is made at high pressure or temperature. DFT can also misrank two forms, as r²SCAN puts rutile above anatase, and hcp Co above bcc.", "The gap in r²SCAN is typically 20 to 30% too narrow, by our tests."], "caution": "Some of these results are doubtful; see the notes after them.", "structure": {"cell": {"a": 4.718, "c": 12.032}, "sites": [["Si", "2b", 0, 0, 0], ["P", "4f", "1/3", "2/3", 0.12], ["O", "2c", "1/3", "2/3", 0.25], ["O", "12i", 0.0637, 0.3298, 0.086]], "relaxed_in": "r²SCAN", "starting_structure": "a measured one from the Crystallography Open Database"}, "values": {"stable_charges": null, "transition_levels": null, "formation_energy_with_fermi_level_at_valence_band_top_eV": null, "formation_energy_with_fermi_level_in_mid_gap_eV": null}, "ground_state": {"method": "r²SCAN", "program": "our DFT code", "energy_above_hull_meV_per_atom": 6, "magnetic_order": "none"}, "notes_on_the_results": {"notes": ["The band edges are HSE06's, by our DFT code, 8.2 eV apart. Aligned by the mean electrostatic potential, HSE06's valence-band top lies 0.90 eV below r²SCAN's, and its conduction-band bottom 0.32 eV above r²SCAN's, whose gap is 6.96 eV with the supercell's settings. Unless it is said below, a deep level stays put while those edges move, so its depth changes by that edge's shift.", "The defect's levels aren't settled, since at a charge of −2 a run didn't finish or didn't settle.", "The study goes on without counting those runs of the defect, so none of the numbers below is settled. As the Fermi level rises through the gap, the defect's charge goes from +1 to 0, then −1, then −2. (+1/0) lies 0.82 eV above the valence-band top and 7.37 eV below the conduction-band bottom: its hole traps itself on a single O (one with 1 P and 1 Ti neighbours). That comes from the closed shell's own orbital, counted from the band edge, which avoids the self-interaction that spreads such a carrier. This level moves with that edge, so HSE06's shift is no part of its depth. This study doesn't try the perfect crystal, which may trap a hole as deeply by itself. (0/−1) lies 5.35 eV above the valence-band top and 2.83 eV below the conduction-band bottom. (−1/−2) lies 7.96 eV above the valence-band top and 0.23 eV below the conduction-band bottom.", "At a charge of 0, it has 6 O at 1.91 Å, where Si had 6 O at 1.77 Å. At a charge of −1, with one unpaired electron and 97% of the atoms' spin on one Ti, it has 6 O at 2.01 Å, where Si had 6 O at 1.77 Å. At a charge of −2, with two unpaired electrons and 98% of the atoms' spin on one Ti, it has 6 O at 2.11 Å, where Si had 6 O at 1.77 Å. At a charge of +1 the defect has the trapped hole. 64% of its orbital is on one O, with 20% on another O nearby. The first O's bond to P, of 1.51 Å, lengthens by 0.07 Å, and its bond to Ti, of 1.91 Å, lengthens by 0.29 Å. The O moves 0.25 Å relative to those neighbours.", "Formation energy, not settled: 0.74 eV with the Fermi level in mid-gap (−0.08 eV at the valence-band top and −2.32 eV at the conduction-band bottom), under the conditions of growth that favour the defect most, with chemical potentials, counted from the elements at 0 K, of −4.96 eV for Ti and −3.06 eV for Si, in equilibrium with solid TiP₂O₇ (structure by analogy). Where the energy is below zero, the defect would form until it had moved the Fermi level.", "At a charge of −1 the defect can capture a hole from the valence-band top, which frees 5.35 eV. Its luminescence isn't settled, since its levels aren't, so these numbers are only for information. The atoms then move, by 1.7 amu^½ Å in mass-weighted distance, and give 1.18 eV to phonons, so the emission peaks at 4.17 eV. Of that relaxation, 0.45 eV is the correction for the cell's size, mostly for the ions' polarisation beyond it. The motion and its forces are only those within the cell. By the forces that set off that motion, the phonons' mean energy is 109 meV, and so the Huang–Rhys factor is 11. That makes the band 0.84 eV wide at half its height in the cold, and 0.86 eV at 300 K. The two states' parabolas cross 3.7 eV up, which is the classical barrier to capture without light. Any error in HSE06's gap passes into these energies.", "At a charge of −2 at least one starting structure didn't settle, or rearranged the whole cell, and is left out. Where Ti has a partly filled d or f shell, its levels are less sure, since r²SCAN misplaces such a shell. That near the conduction-band bottom, and at so high a charge, (−1/−2) may not lie in the gap at all, given the error of the correction for the cell's size.", "The remaining notes are on the crystal's structure and ground state.", "The crystal's relaxation began in space group P6_3 with 20 atoms in the primitive cell, and ended within 0.03 Å of the higher symmetry of space group P6_3/m.", "The crystal lies 6 meV per atom above another structure of this formula, a measured one (COD 8103663) in space group P2_1/c."]}, "run_times": {"this_property": ["Our DFT code, r²SCAN single point (20 atoms, 50 k-points): 8 s on 4 vCPUs (AMD EPYC).", "Our DFT code, HSE06 single point with band energies (20 atoms, 32 k-points, bands at 1 k-point): 27 s on 16 vCPUs (AMD EPYC).", "Our DFT code, r²SCAN single point with band energies (20 atoms, 108 k-points, bands at 4 k-points): 10 s on 4 vCPUs (AMD EPYC).", "Our DFT code, r²SCAN DFPT Γ-point phonons, permittivity and Born charges with their ground state (20 atoms, 50 k-points, further k-points of its own for the field's response): 24 s on 16 vCPUs (AMD EPYC).", "pydefect, finite-size charge corrections, 17 runs: 2 to 7 s each on 4 vCPUs (AMD EPYC), summing to 48 s.", "Its runs, timed or not, include those on the perfect crystal, and any on an element, but not those behind its hull of competing phases."]}}